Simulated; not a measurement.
{"formula": "Y3MgNi", "space_group": "P2_1/m", "property": "electric field gradients and quadrupole couplings", "method": {"name": "r²SCAN", "program": "our DFT code", "known_error": "In our tests on 74 crystals, none a known magnet or with a U, 83 quadrupole couplings lay typically 10% from the measured ones, but small ones can be far off, and in four salts with nearly degenerate d orbitals Fe's Mössbauer splittings were mostly 1.6 to 3 times too large."}, "notes": ["The gradients are for atoms at rest. Vzz is the tensor's principal value of largest size. A coupling is the size of eQVzz/h, for the isotope's tabulated quadrupole moment Q (Stone, IAEA, INDC(NDS)-0833, 2021). A site's number counts its element's sites in the structure's order.", "The gradient at Ni is less sure than the known error says. In our repeats of gradients over 0.3 × 10²¹ V/m² that passed our other checks, our DFT code's and VASP's sizes differed by over a quarter at 17 of 48 sites of Ni and 12 of 44 of Ir, against 4% of all others.", "The gradients are those of the magnetic state, whose order, uneven filling of the orbitals or slight distortion can give a site a gradient or an asymmetry that the structure's symmetry forbids. Where it makes a site's atoms differ, the largest is given. An NQR line leaves out the hyperfine field of that order, which would split it.", "The remaining notes are on the crystal's structure and ground state.", "r²SCAN can give a metal moments that are too large, or that the real one lacks, and can choose the wrong order."], "caution": "Some of these results are doubtful; see the notes after them.", "values": {"sites": {"Y1": {"Vzz_1e21_V_per_m2": 4.76, "asymmetry": 0.83}, "Y2": {"Vzz_1e21_V_per_m2": -4.09, "asymmetry": 0.59}, "Y3": {"Vzz_1e21_V_per_m2": 2.42, "asymmetry": 0.03}, "Mg": {"Vzz_1e21_V_per_m2": 0.25, "asymmetry": 0.73, "Vzz_axis": "at 35° to its shortest bond (to Mg)", "isotope": "25Mg", "quadrupole_coupling_size_MHz": 1.21, "highest_NQR_line_MHz": 0.335}, "Ni": {"Vzz_1e21_V_per_m2": -8.75, "asymmetry": 0.59, "isotope": "61Ni", "quadrupole_coupling_size_MHz": 34.3, "highest_NQR_line_MHz": 18.1}}}, "structure": {"cell": {"a": 8.658, "b": 3.721, "c": 9.135, "beta": 114.47}, "sites": [["Y", "2e", 0.0025, 0.25, 0.1739], ["Y", "2e", 0.6399, 0.25, 0.7732], ["Y", "2e", 0.7724, 0.25, 0.4491], ["Mg", "2e", 0.3374, 0.25, 0.9066], ["Ni", "2e", 0.3895, 0.25, 0.446]], "relaxed_in": "r²SCAN", "starting_structure": "a calculated one from the Alexandria database"}, "ground_state": {"method": "r²SCAN", "program": "our DFT code", "energy_above_hull_meV_per_atom": 66, "magnetic_order": "antiferromagnetic"}, "notes_on_the_results": {"notes": ["At Y1, Y2, Y3 and Ni, a coarser mesh of k-points may change the gradient by up to a quarter, or by 0.04 × 10²¹ V/m² where it is small.", "Where the asymmetry is near 1, Vzz's sign and axis say little."]}, "run_times": {"this_property": ["Our DFT code, r²SCAN single point with electric field gradients, 2 runs (20 atoms, spin-polarised): 2.2 min (198 k-points) and 5.8 min (360 k-points) on 16 vCPUs (AMD EPYC)."]}}